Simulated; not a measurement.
{"formula": "Ag4S2F", "space_group": "Cmcm", "property": "electric field gradients and quadrupole couplings", "method": {"name": "r²SCAN", "program": "dft", "known_error": "In our tests on 74 crystals, 83 quadrupole couplings of various elements lay typically 10% from the measured ones, and within 25% four times in five, though small ones can be far off."}, "notes": ["The gradients are for atoms at rest. Vzz is the tensor's principal value of largest size. A coupling is the size of eQVzz/h, for the isotope's tabulated quadrupole moment Q (Stone, IAEA, INDC(NDS)-0833, 2021). A site's number counts its element's sites in the structure's order."], "caution": "Some of these results are doubtful; see the notes after them.", "values": {"sites": {"Ag1": {"Vzz_1e21_V_per_m2": 8.38, "asymmetry": 0.02}, "Ag2": {"Vzz_1e21_V_per_m2": -9.09, "asymmetry": 0.96}, "Ag3": {"Vzz_1e21_V_per_m2": -6.19, "asymmetry": 0.8}, "S": {"Vzz_1e21_V_per_m2": -6.13, "asymmetry": 0.19, "Vzz_axis": "at 48° to its shortest bond (to Ag)", "isotope": "33S", "quadrupole_coupling_size_MHz": 10.3, "highest_NQR_line_MHz": 5.17}, "F": {"Vzz_1e21_V_per_m2": 2.12, "asymmetry": 0.97}}}, "structure": {"cell": {"a": 3.611, "b": 8.637, "c": 15.964}, "sites": [["Ag", "4a", 0, 0, 0], ["Ag", "4c", 0, 0.4082, 0.25], ["Ag", "8f", 0, 0.3132, 0.6365], ["S", "8f", 0, 0.3947, 0.0948], ["F", "4c", 0, 0.1176, 0.25]], "relaxed_in": "r²SCAN", "starting_structure": "a calculated one from the Alexandria database"}, "ground_state": {"method": "r²SCAN", "program": "dft", "energy_above_hull_meV_per_atom": 29, "magnetic_order": "none"}, "notes_on_the_results": {"notes": ["By Löwdin's projections, S's p orbital along the axis of Vzz holds 1.72 electrons, and the two across it 1.57 each on average. These counts move charge from anions to cations, so they compare only between sites with like neighbours, and to about 0.03 electron. In our tests an imbalance of under 0.2 electron followed the gradient poorly.", "At Ag1, Ag2, Ag3 and F, a coarser mesh of k-points may change the gradient by up to a quarter, or by 0.04 × 10²¹ V/m² where it is small.", "Where the asymmetry is near 1, Vzz's sign and axis say little.", "The remaining notes are on the crystal's structure and ground state.", "The crystal's relaxation moved far from the starting structure."]}, "run_times": {"this_property": ["r²SCAN single point with electric field gradients, 2 runs (14 atoms): 22 s (768 k-points) and 23 s (480 k-points) on 16 vCPUs (Intel Xeon).", "r²SCAN single point (14 atoms, 480 k-points): 28 s on 16 vCPUs (Intel Xeon).", "Together these used 19 vCPU-minutes."]}}